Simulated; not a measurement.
{"property": "formation energy and charge levels of a defect in a 2D semiconductor or insulator", "host": "monolayer ZrSe₂ (1T)", "formula": "ZrSe2", "defect": "an interstitial of H inside the layer", "symbol": "H_i", "series": ["Interstitials in monolayer ZrSe₂, with what is put in changing", "Monolayers with H as an interstitial, with the host changing"], "method": "Plane-wave PAW DFT in our DFT code, on a free-standing monolayer that repeats only in its plane, with no symmetry and no vibrations. r²SCAN+rVV10 made 83 rough relaxations in a cell of 36 sites at one k-point, from different sites, remade bonds, random moves and net spins, and from the lowest neutral shapes among 120 relaxations in the learned potential PET-MAD and in another. r²SCAN+rVV10 relaxed the lowest few at each charge in the main cell of 108 sites at Γ, and HSE06, which has no dispersion here, relaxed the lowest few of those, and each charge's shape at the next. r²SCAN+rVV10 also tried HSE06's lowest. rev-vdW-DF2 relaxed only r²SCAN+rVV10's lowest, or failing that HSE06's. Each of these three functionals has its own lattice, which is held. Forces were brought under 0.025 eV/Å. The charges from −2 to +2 were tried. The screened hybrid is a single point on HSE06's structure. It is r²SCAN with a share of exact exchange that follows the sheet's calculated screening, from 7% at short range to 100% at long range. Spin–orbit coupling is only in the values that name it, which are single points with any moment along the normal. Each listed charge's lowest state in the main cell was tested by our DFT code's search for lower electronic states. A charged cell is corrected to a lone defect by our own form of the dielectric-slab correction (after Komsa and others, Phys. Rev. X 4, 031044), with r²SCAN+rVV10's static polarisabilities and the far atoms' potentials.", "lab_check_and_known_error": "This kind missed its lab check for levels, sites and ionisation energies, and passed it for the type of doping. The levels were measured by tunnelling in Mo and W dichalcogenides on substrates, while these sheets are free, and are themselves uncertain by 0.1 to 0.35 eV. With spin–orbit shifts added, HSE06's one-electron levels missed 21 measured depths by 0.30 eV on average (14% of the gap, against a mark of 10%), mostly by being shallower, and ordered 87% of clearly different pairs rightly. Its charge transition levels missed 12 by 0.29 eV (15%), the screened hybrid's by 0.27 (14%), and both ordered only 55% rightly. HSE06 had the measured type of doping in 24 of 26 cases, and the site, shape or spin in 10 of 14, some of them measured on thicker crystals, and two hosts' ionisation energies missed by 3% on average. Before doubtful measurements were set aside those were 25 of 29, 10 of 15 and, for three hosts, 6%. No formation energy was checked against a measurement. In r²SCAN+rVV10, and mostly in Mo and W dichalcogenides, a cell about twice as large moved formation energies and levels by 0.02 eV on average (under 1% of the mean energy or gap), though a shallow carrier's can move by 0.2. In that functional VASP repeated 49 formation energies to 0.02 eV on average (0.7% of their mean size), and 99 levels to under 0.01 eV (0.3% of the gap). In 59 cases from across this kind, a search with three times the starts found an HSE06 state that was over 0.1 eV lower (4% of a typical gap) at 10 of 195 charges, by up to 0.85 eV, though at none in a Mo or W dichalcogenide.", "definitions": "A defect counts as named while its guests stay near their sites and no other atom leaves its own by most of a bond. Other defects of the same atoms, such as swaps, weren't searched in full. Charge transition levels are thermodynamic, between the lowest shapes and spins found at each charge, and include the weakly screened energy of charging a sheet in vacuum. Of the band gaps, only the screened hybrid's and G₀W₀'s have that energy too, so a level just beyond another method's edge (a negative depth) can be inside a free sheet's gap. The screened hybrid's depths can be a few tenths of an eV too large, as its gap is mostly wider than G₀W₀'s and lacks spin–orbit coupling. A substrate or a dielectric would narrow the gap, and make donors and acceptors shallower. A carrier spreads over the cell if its mean weight on the outer half of the atoms is over 60% of that on all. A charge that is only such a carrier isn't counted, and a method that doesn't hold a charge has no value for its levels. A defect that is positive at mid-gap acts as a donor, and one that is negative as an acceptor, while a neutral one may still be a deep trap. There two charges are given where a level lies within 0.1 eV, and a neutral defect's spread carrier counts as given up. The screening length is 2π times the in-plane polarisability. One-electron levels are Kohn–Sham eigenvalues above that method's valence band, aligned by the far atoms with no charge correction. They're among the ten bands on either side of the last filled one, less those that spread over the cell. Without spin or spin–orbit coupling each holds two electrons. HSE06's solid reservoirs have r²SCAN+rVV10's cells, which are scaled to its own minimum unless they hold layers, chains or molecules. In a limit that is rich in one of the host's elements, the monolayer sets the other's, and no further compound is considered. A method in which the monolayer is unstable against its elements has no such limits. Heights count from the bent sheet, and nearest atoms are in Å from the defect's middle, with z along the normal. Moments are Hirshfeld's. A small v is a vacancy.", "notes": ["In HSE06 and r²SCAN+rVV10 neutral H_i is metastable, since the same atoms are lower as another defect, which is described at the end. No barrier between them was calculated, and no other neutral value is of that form.", "At the charge +2, r²SCAN+rVV10 didn't hold a further hole at the defect.", "At the charge -2, r²SCAN+rVV10 didn't hold a further electron at the defect."], "host_values": {"lattice_constants_Å": {"HSE06": [3.792], "r²SCAN+rVV10": [3.793], "rev-vdW-DF2": [3.777]}, "bonds_in_HSE06_Å": {"Zr–Se": [2.69]}, "band_gap_eV": {"HSE06": 1.21, "screened hybrid": 1.82, "r²SCAN+rVV10": 0.84, "rev-vdW-DF2": 0.46, "r²SCAN+rVV10 with spin–orbit coupling": 0.69, "G₀W₀ from r²SCAN, on HSE06's structure": 1.74}, "valence_band_from_the_vacuum_eV": {"HSE06": -6.18, "screened hybrid": -6.5, "r²SCAN+rVV10": -5.99, "rev-vdW-DF2": -5.76, "r²SCAN+rVV10 with spin–orbit coupling": -5.83}, "static_screening_length_in_r²SCAN+rVV10_Å": 169.1, "carriers_trapped_by_the_perfect_sheet": {"about": "In the same cells and methods, the sheet with no defect was searched for a pair of holes or of electrons that traps itself, from joined atoms and broken bonds, and in HSE06 for a single carrier, from a few distortions. A positive depth means that they are lower trapped than in the band, and a negative one that the state is metastable. No barrier to trapping was calculated, and none of this was checked against a measurement.", "states": [{"carriers": "two holes", "structure_in_HSE06": "Of the host's atoms, these have drawn together: Se–Se from 3.79 to 2.39 Å. Of the host's atoms, these have drawn apart: Se–Zr from 2.69 to 3.69 Å (×2). The sheet bends by 0.3 Å across the cell.", "transition": "(+2/0)", "above_the_valence_band_eV": {"HSE06": -0.48, "screened hybrid": -0.25, "r²SCAN+rVV10": -0.73}}]}, "formation_energy_eV_per_formula_unit": {"HSE06": -4.71, "r²SCAN+rVV10": -4.49, "rev-vdW-DF2": -3.9}}, "formation_energy_when_neutral_eV": {"caution": "Some of these results are doubtful; see the notes after them.", "from H₂ gas": {"HSE06": 1.57, "r²SCAN+rVV10": 1.37, "rev-vdW-DF2": 0.97}, "notes_on_the_results": {"caution": ["A carrier spreads over the cell, so this value depends on the cell's size. In r²SCAN+rVV10 it moves by +0.29 eV from Γ to the zone's boundary. At the charge 0 the same atoms were 0.6 eV lower as another defect, in HSE06, which isn't counted."]}}, "energy_released_as_the_free_neutral_atom_joins_the_sheet_eV": {"HSE06": 0.7, "r²SCAN+rVV10": 0.97, "rev-vdW-DF2": 1.46}, "agreement_of_the_methods": "HSE06, r²SCAN+rVV10 and rev-vdW-DF2 agree on the sign of the formation energy from the elements, and span 0.60 eV, or 38% of the largest. HSE06, screened hybrid, r²SCAN+rVV10 and rev-vdW-DF2 agree on its charge at mid-gap, though a level lies close to there. From the vacuum, the 4 functionals' (+1/0) levels span 0.57 eV, or 47% of HSE06's gap. From the vacuum, the 4 functionals' (0/-1) levels span 0.39 eV, or 32% of HSE06's gap. From the vacuum, the 4 functionals' (+1/-1) levels span 0.10 eV, or 8% of HSE06's gap.", "states": [{"charge": 1, "method": "HSE06", "net_spin_μB": 0, "structure": "One H lies 0.10 Å from the sheet's middle plane, in line with a site of Se along the normal, with 1 Se at 1.51 Å and 3 Zr at 2.37 and 2.40 (×2) Å.", "Bader_charges_e": ["H -0.19"], "charge_correction_eV": 0.42, "nearest_atoms": ["H 0.00 0.00 0.08", "Se -0.01 0.03 1.59", "Zr -0.01 -2.36 -0.08", "Zr 2.05 1.22 -0.08", "Zr -2.06 1.21 -0.07", "Se 1.86 -1.05 -1.55", "Se -1.88 -1.05 -1.55", "Se -0.01 2.19 -1.55", "Se 1.89 -3.27 1.53", "Se -1.90 -3.27 1.53", "Se 3.79 0.03 1.53", "Se -3.81 0.03 1.54", "Se 1.90 3.32 1.53", "Se -1.91 3.32 1.54"]}, {"charge": 0, "method": "HSE06", "net_spin_μB": 1, "structure": "One H lies 0.73 Å from the sheet's middle plane, in line with a site of Se on the sheet's far side along the normal, with 3 Zr at 2.07 Å. Of the host's atoms, these have drawn together: Zr–Zr from 3.79 to 3.43 Å and Zr–Zr from 3.79 to 3.44 Å (×2). The sheet bends by 0.1 Å across the cell.", "Bader_charges_e": ["H -0.49"], "holes_spread_over_the_cell": 1, "nearest_atoms": ["H 0.00 0.00 -0.86", "Zr 1.72 0.99 -0.26", "Zr 0.00 -1.98 -0.25", "Zr -1.72 0.99 -0.24", "Se 0.01 0.00 1.63", "Se -2.07 -1.19 -1.77", "Se -0.01 2.39 -1.78", "Se 2.07 -1.20 -1.78"], "next_states_found": [{"higher_by_eV": {"HSE06": 0.1}, "net_spin_μB": 1, "structure": "One H lies 0.10 Å from the sheet's middle plane, in line with a site of Se along the normal, with 1 Se at 1.52 Å and 3 Zr at 2.38 Å."}, {"higher_by_eV": {"HSE06": 0.14}, "net_spin_μB": 1, "structure": "One H lies 0.26 Å from the sheet's middle plane, in line with a site of Se on the sheet's far side along the normal, with 3 Zr at 2.16 Å."}]}, {"charge": -1, "method": "HSE06", "net_spin_μB": 0, "structure": "One H lies 0.72 Å from the sheet's middle plane, in line with a site of Se on the sheet's far side along the normal, with 3 Zr at 2.07 Å. Of the host's atoms, these have drawn together: Zr–Zr from 3.79 to 3.43 Å (×3). The sheet bends by 0.1 Å across the cell.", "Bader_charges_e": ["H -0.49"], "charge_correction_eV": 0.4, "nearest_atoms": ["H 0.00 0.00 -0.82", "Zr 1.71 0.99 -0.21", "Zr -1.72 0.99 -0.23", "Zr 0.00 -1.99 -0.23", "Se -0.01 -0.01 1.65", "Se 2.07 -1.19 -1.74", "Se 0.00 2.39 -1.74", "Se -2.06 -1.19 -1.77"]}], "lowest_neutral_shapes_of_the_search": [{"method": "r²SCAN+rVV10, roughly, in the small cell", "above_the_lowest_eV": 0.0, "net_spin_μB": 1, "structure": "One H lies 1.08 Å from the sheet's middle plane, with 1 Se at 1.67 Å and 2 Zr at 2.17 Å."}, {"method": "r²SCAN+rVV10, roughly, in the small cell", "above_the_lowest_eV": 0.07, "net_spin_μB": 1, "structure": "One H lies 0.63 Å from the sheet's middle plane, in line with a site of Se on the sheet's far side along the normal, with 3 Zr at 2.15 (×2) and 2.24 Å."}], "the_same_neutral_atoms_as_another_defect": {"lower_by_eV": {"HSE06": 0.55, "r²SCAN+rVV10": 0.44}, "method": "HSE06", "net_spin_μB": 1, "structure": "One H lies 1.34 Å beyond the sheet's outer plane of atoms, in line with a site of Se along the normal, with 1 Se at 1.46 Å."}, "run_times": ["r²SCAN+rVV10 single point in our DFT code (36 atoms): 15 s on 4 vCPUs (AMD EPYC).", "r²SCAN+rVV10 rough relaxations of the search, up to eight in turn, in our DFT code, 17 runs (37 atoms): 59 to 1,115 s each on 4 vCPUs (AMD EPYC 9755).", "relaxations with a learned potential, and not DFT (37 atoms): 10 s on one shared H100.", "relaxations with the learned potential PET-MAD, and not DFT (37 atoms): 68 s on 16 vCPUs (Intel Xeon).", "r²SCAN+rVV10 single point in our DFT code, 5 runs (108 to 109 atoms): 99 to 214 s each on 16 vCPUs (AMD EPYC, AMD EPYC 9755, Intel Xeon 6975P-C).", "r²SCAN+rVV10 relaxation in our DFT code, 9 runs (109 atoms): 173 to 1,182 s each on 16 vCPUs (AMD EPYC 9755, Intel Xeon 6975P-C).", "HSE06 single point in our DFT code (108 atoms): 17 s on one H200.", "HSE06 relaxation in our DFT code, 9 runs (109 atoms): 17 to 59 s each on one H100.", "r²SCAN+rVV10 search for a lower electronic state in our DFT code, 4 runs (109 atoms): 492 to 743 s each on 16 vCPUs (AMD EPYC 9755).", "HSE06 search for a lower electronic state in our DFT code, 5 runs (109 atoms): 53 to 100 s each on one H100.", "screened hybrid single point in our DFT code (108 atoms): 40 s on one H200.", "screened hybrid single point with a search for a lower electronic state in our DFT code, 3 runs (109 atoms): 72 to 271 s each on one H100.", "rev-vdW-DF2 single point in our DFT code (108 atoms): 76 s on 16 vCPUs (AMD EPYC).", "rev-vdW-DF2 relaxation with a search for a lower electronic state in our DFT code, 3 runs (109 atoms): 185 to 435 s each on 16 vCPUs (AMD EPYC 9755).", "r²SCAN+rVV10 spin–orbit single point in our DFT code (108 atoms): 14 s on one H200.", "r²SCAN+rVV10 spin–orbit single point with a search for a lower electronic state in our DFT code, 3 runs (109 atoms): 28 to 69 s each on one H100."]}